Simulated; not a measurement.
{"material": "monolayer HfSe₂ on VTe₂", "family": "contacts to monolayer semiconductors", "design": {"channel": "HfSe2", "contact": "VTe2", "face": null}, "method": "r²SCAN+rVV10 with PAW at 420 eV and 0.1 eV of Gaussian smearing relaxes one sheet on a slab at least 6.5 Å thick, from a structure that the learned potential PET-MAD has chosen and relaxed. A metal's values are the mean of two thicknesses. The free sheet's band edges are HSE06's, with spin–orbit shifts from r²SCAN in VASP.", "check_against_measurements": {"summary": "Against published spectra of 18 monolayers on clean conductors (such as those of Bruix et al.), hole barriers were 0.20 eV off (root mean square, and 0.64 at worst), and the change from one channel to another 0.13 eV off, while three monolayer transistors' electron barriers (Xing et al. and Liu et al.) were 0.16 to 0.63 eV under the calculated ones. The change from one contact to another is much less sure: in those spectra it was 0.23 eV off, no better than predicting no change (0.20), and in devices, mostly of thicker flakes that were calculated as one sheet, it was 0.34 eV off against 0.42, a gain that rests on one laboratory's series, with only 5 of 14 large calculated changes measured at half their size or more. One more measured contact gave no result, as its relaxation didn't settle. A later comparison, with one spectrum each of MoSSe, WSSe, PtTe₂, phosphorene, arsenene and PbI₂ (such as that of Sakano et al.), was worse: their hole barriers were 0.38 eV off (0.73 for phosphorene), and a change of channel 0.41 eV, against 0.73 for predicting none. Beyond those, only the dichalcogenides of Mo and W, PtSe₂, InSe and GaSe were compared. The other properties, the metallic compounds and most of the other contacts weren't.", "properties": {"electron barrier": {"bar": "missed, with an error of 0.23 eV in a change of contact in spectra, against 0.20 for predicting no change, though it met the bar in devices and, over all the spectra, for a change of channel", "least_change_taken_as_resolved": "0.45 eV"}, "hole barrier": {"bar": "missed, with an error of 0.23 eV in a change of contact in spectra, against 0.20 for predicting no change, though it met the bar in devices and, over all the spectra, for a change of channel", "least_change_taken_as_resolved": "0.45 eV"}}, "failed": {"a barrier's change between two contacts, against spectra": "an error in a change of 0.23 eV, against a bar of 0.40 and 0.20 for predicting no change, though it beat that against devices"}}, "no_result": "The atoms were still rearranging after 29 steps of relaxation.", "run_times": ["starting structure from the learned potential PET-MAD, 2 runs (114 to 162 atoms): 26 to 36 s each on 16 vCPUs (AMD EPYC).", "r²SCAN+rVV10 relaxation in our DFT code, 4 runs (114 to 162 atoms): 446 to 5,791 s each on 60 vCPUs (AMD EPYC).", "r²SCAN+rVV10 single point in our DFT code (114 atoms): 244 s on 60 vCPUs (AMD EPYC).", "r²SCAN+rVV10 single points on the whole and its two parts in our DFT code (114 atoms): 250 s on 60 vCPUs (AMD EPYC)."]}